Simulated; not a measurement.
{"subject": "Diffusion of one H adatom on Nb(100)", "series": ["Adatoms on Nb(100), in which the adatom changes", "H adatoms on metals' bcc (100) faces, in which the substrate's metal changes"], "substrate": "The cell has Nb₉₆ and one adatom, in 13.17 × 13.17 Å at 90°, and is 23.7 Å high. It was cut from the bcc crystal (a = 3.294 Å in r²SCAN+rVV10), and its lowest 32 atoms are held. The clean slab was relaxed in each semilocal method, also from one random shake, which found nothing lower by over 0.02 eV. No other reconstruction was tried, whatever the real face does.", "method": {"r²SCAN+rVV10": "Plane-wave PAW in the DFT code, with a cutoff of 510 eV (the middle of a smooth one), 3 × 3 k-points centred on Γ, Gaussian smearing of 0.15 eV extrapolated to zero, and a dipole correction. Sites and saddles were run without spin, unless a test of each found a lower magnetic state. Each site and saddle is converged to 0.03 eV/Å on DFT's own forces, and each saddle's DFT curvature along its path is negative or nearly zero, unless a doubt says otherwise. Forces had an SCF tolerance of 1e-6 eV an atom, which is looser than the default. Each energy had the default, and the program's search for lower electronic states.", "PBEsol": "Converged in the same way at its own lattice constant (-0.7%), with a cutoff of 510 eV. Its points began at r²SCAN+rVV10's, and it had no search of its own for other sites or paths.", "RPBE": "Converged in the same way at its own lattice constant (+1.1%), with a cutoff of 510 eV. Its points began at r²SCAN+rVV10's, and it had no search of its own for other sites or paths.", "search": "The learned potential PET-MAD-S v1.6.0, corrected to this case's 23 r²SCAN+rVV10 points, proposed the structures. From 5 unlike places it found 3 sites and traced 6 paths between sites. Exchange with the surface's atoms isn't covered. Every energy here is DFT's, but which sites a saddle joins, and the stability of each point in other directions, rest on that corrected potential.", "left_out": "The energies have no zero-point or thermal part, and no spin–orbit coupling. The cell is neutral, and the surface has no defects but those named."}, "known_errors": ["Against 87 measured barriers on flat faces, mostly of metals, r²SCAN+rVV10's median error is 26% (0.08 eV), more often too high than too low, which misses our mark of 20%. Between cases that share an adatom or a substrate and differ by over 0.1 eV, it has the right order in 169 of 186 pairs, with a mean error of 47% of the mean difference. The measurements have errors too, and those of different laboratories sometimes differ severalfold. On the 67 that all three have, the median errors are 25% in r²SCAN+rVV10, 26% in PBEsol and 19% in RPBE.", "Against 26 measured adsorption energies of metal atoms, nearly all on metals, r²SCAN+rVV10's median error is 26% (0.53 eV; always guessing the measured median gives 15%), and it binds too strongly in 21. That misses our mark of 10%.", "A harder search from other starts, begun on another potential, was made for 24 random cases of this sort. It changed none of 31 barriers by over 0.03 eV, and 2 more had a value in only one of the searches. Rearranged structures are only met by chance, and it met one over 0.1 eV below the usual search's lowest in 1 of those cases. In one its lowest site was 1.6 eV (20%) higher.", "In 15 random cases on flat metals, two more layers with a finer k-mesh and more vacuum changed barriers by a mean of 0.01 eV (2% of their mean size) and at most 0.03 eV, and adsorption energies by a mean of 0.04 eV (1% or less of their mean size) and at most 0.14 eV. In 1 case the larger cell gave no barrier. In one more the two cells' lowest sites were unlike structures, 2.8 eV apart.", "In 11 random cases on flat metals, a wider cell changed barriers by a mean of 0.01 eV (3% of their mean size) and at most 0.07 eV, and adsorption energies by a mean of 0.04 eV (1% of their mean size) and at most 0.11 eV. In one more the two cells' lowest sites were unlike structures, 1.1 eV apart."], "meanings": "An adsorption energy is from the clean slab and the free atom, and is negative where the atom binds. A barrier for hopping is the highest saddle on the lowest route that was found from the adatom's lowest site to a copy of it, less that site's energy. A structure counts as rearranged, and not as a site, if an atom of the slab has left its place, or if the adatom lies over 2 Å below where it would touch the slab from above (by covalent radii).", "energies_eV": {"barrier for hopping, in the easiest direction": {"r²SCAN+rVV10": 0.275, "PBEsol": 0.207, "RPBE": 0.279}, "adsorption energy": {"r²SCAN+rVV10": -3.1, "PBEsol": -3.084, "RPBE": -2.866}}, "agreement_between_methods": ["The barrier for hopping spans 0.072 eV among these 3 methods, or 28% of their mean size.", "The adsorption energy spans 0.234 eV among these 3 methods, or 8% of their mean size.", "They agree on the sign of each energy that more than one of them gives."], "rates_per_second": {"about": "At 25, 100, 250 and 400 °C, for crossing one copy of that saddle from the site that its barrier counts from, by transition-state theory with no tunnelling or recrossing. Every method takes r²SCAN+rVV10's prefactors, which treat the adatom alone, on a held slab, as a quantum harmonic oscillator. The prefactors haven't been checked against measurements, and an error of 0.1 eV in a barrier changes a rate 49-fold at 25 °C and 5.6-fold at 400 °C.", "hopping, in the easiest direction": {"prefactor": "4.0e13, 3.2e13, 2.6e13, 2.3e13 (from vibrations of 13.8, 32.6 and 35.1 THz at the site, and 24.0 and 33.2 THz across the saddle)", "r²SCAN+rVV10": "9.0e8, 6.2e9, 5.8e10, 2.0e11", "PBEsol": "1.3e10, 5.1e10, 2.6e11, 6.6e11", "RPBE": "7.7e8, 5.4e9, 5.3e10, 1.9e11", "fastest_over_slowest": "16, 9.4, 4.9, 3.5"}}, "routes_in_r²SCAN+rVV10": {"barrier for hopping, in the easiest direction": "Routes of this height span the whole plane. On the corrected potential one of them has 3 moves, of 1.3, 0.8 and 1.3 Å, and advances by (0.0, 3.3) Å."}, "sites_and_saddles_in_r²SCAN+rVV10": {"lowest site": {"place": "a bridge", "nearest_neighbours_A": "2 Nb at 1.96", "height_over_the_clean_slab's_outermost_atom_A": 1.43, "most_displaced_atom_of_the_slab": "Nb, by 0.22 Å", "adatom's_Bader_charge_e": -0.59, "adatom's_Hirshfeld_moment_muB": 0.0, "change_in_the_work_function_eV": 0.04, "atoms_around_the_adatom_A": "H 0.00 0.00 0.00; Nb 1.47 0.00 -1.30; Nb -1.47 0.00 -1.30; Nb 0.00 1.65 -2.91; Nb 0.00 -1.65 -2.91; Nb 1.64 3.26 -1.44; Nb -1.64 3.26 -1.44; Nb 1.64 -3.26 -1.44; Nb -1.64 -3.26 -1.44"}, "saddle of the hop": {"energy_over_the_lowest_site_eV": 0.275, "place": "0.7 Å from a fourfold hollow", "nearest_neighbours_A": "1 Nb at 1.99, 1 Nb at 2.10", "height_over_the_clean_slab's_outermost_atom_A": 1.34, "most_displaced_atom_of_the_slab": "Nb, by 0.48 Å", "adatom's_Bader_charge_e": -0.59, "adatom's_Hirshfeld_moment_muB": 0.0, "change_in_the_work_function_eV": 0.01, "adatom's_rough_share_of_the_motion_along_the_path": 0.68, "atoms_around_the_adatom_A": "H 0.00 0.00 0.00; Nb -1.27 -0.98 -1.17; Nb 1.56 -0.82 -1.15; Nb -1.14 1.90 -1.20; Nb 0.28 0.59 -2.96; Nb 1.89 2.17 -1.30; Nb 0.27 -2.68 -2.77; Nb -2.99 0.57 -2.78"}, "other site 1": {"energy_over_the_lowest_site_eV": 0.207, "place": "0.5 Å from a fourfold hollow", "nearest_neighbours_A": "1 Nb at 2.02, 1 Nb at 2.12, 1 Nb at 2.13", "height_over_the_clean_slab's_outermost_atom_A": 0.56, "most_displaced_atom_of_the_slab": "Nb, by 0.07 Å", "adatom's_Bader_charge_e": -0.61, "adatom's_Hirshfeld_moment_muB": 0.0, "change_in_the_work_function_eV": 0.0, "atoms_around_the_adatom_A": "H 0.00 0.00 0.00; Nb 0.00 -0.46 -1.96; Nb 1.65 1.22 -0.54; Nb -1.65 1.22 -0.54; Nb 1.68 -2.17 -0.57; Nb -1.68 -2.17 -0.57; Nb 0.00 2.84 -2.01; Nb 3.29 -0.46 -1.99; Nb -3.30 -0.46 -1.99; Nb 1.64 1.18 -3.62; Nb -1.64 1.18 -3.62"}, "other site 2": {"energy_over_the_lowest_site_eV": 0.264, "place": "0.5 Å from a fourfold hollow", "nearest_neighbours_A": "1 Nb at 2.01, 2 Nb at 2.21", "height_over_the_clean_slab's_outermost_atom_A": 1.29, "most_displaced_atom_of_the_slab": "Nb, by 0.52 Å", "adatom's_Bader_charge_e": -0.6, "adatom's_Hirshfeld_moment_muB": 0.0, "change_in_the_work_function_eV": 0.01, "atoms_around_the_adatom_A": "H 0.00 0.00 0.00; Nb 1.18 -1.18 -1.11; Nb 0.98 1.64 -1.11; Nb -1.64 -0.98 -1.11; Nb -0.38 0.38 -2.93; Nb -1.98 1.98 -1.23; Nb -0.37 -2.88 -2.72; Nb 2.88 0.37 -2.72"}}, "clean_surface": {"work_function_eV": {"r²SCAN+rVV10": 3.64, "PBEsol": 3.66, "RPBE": 3.39}, "top_layer's_d_band_centre_from_the_Fermi_level_eV": {"r²SCAN+rVV10": {"Nb": 0.66}}}, "free_atom": {"moment_muB": {"r²SCAN+rVV10": 1.0, "PBEsol": 1.0, "RPBE": 1.0}}, "run_times": ["r²SCAN+rVV10 relaxation of a bulk metal in the DFT code (1 atoms): 10 s on 8 vCPUs (AMD EPYC).", "r²SCAN+rVV10 relaxation of a clean slab (96 atoms): 1,505 s on 16 vCPUs (AMD EPYC).", "search for sites and paths on the learned potential PET-MAD-S v1.6.0 (97 atoms): 172 s on 8 vCPUs (AMD EPYC).", "r²SCAN+rVV10 single points that steer the search in the DFT code, 3 runs (97 atoms): 11 to 21 s each on one H100.", "search for sites and paths on the learned potential PET-MAD-S v1.6.0, corrected to the DFT points so far, 4 runs (97 atoms): 128 to 218 s each on 8 vCPUs (AMD EPYC, Intel Xeon).", "r²SCAN+rVV10 points that settle a minimum, and its search for lower states, in the DFT code, 3 runs (97 atoms): 87 to 117 s each on one H100.", "r²SCAN+rVV10 points that settle a saddle, and its search for lower states, in the DFT code, 3 runs (97 atoms): 90 to 183 s each on one H100.", "r²SCAN+rVV10 single point of a clean slab, with the search for lower states, in the DFT code (96 atoms): 71 s on one H100.", "r²SCAN+rVV10 states of a free atom in the DFT code (1 atoms): 43 s on 8 vCPUs (AMD EPYC).", "r²SCAN+rVV10 single points for the adatom's vibrations in the DFT code, 2 runs (97 atoms): 30 to 34 s each on one H100.", "PBEsol relaxation of a bulk metal in the DFT code (1 atoms): 8 s on 8 vCPUs (AMD EPYC).", "PBEsol relaxation of a clean slab, 2 runs (96 atoms): 76 to 498 s each on 16 vCPUs (Intel Xeon).", "PBEsol single point of a clean slab, with the search for lower states, in the DFT code (96 atoms): 25 s on one H100.", "PBEsol states of a free atom in the DFT code (1 atoms): 8 s on 8 vCPUs (AMD EPYC).", "PBEsol points that settle a minimum, and its search for lower states, in the DFT code, 3 runs (97 atoms): 31 to 53 s each on one H100.", "PBEsol points that settle a saddle, and its search for lower states, in the DFT code (97 atoms): 51 s on one H100.", "RPBE relaxation of a bulk metal in the DFT code (1 atoms): 8 s on 8 vCPUs (AMD EPYC).", "RPBE relaxation of a clean slab, 2 runs (96 atoms): 34 to 669 s each on 16 vCPUs (AMD EPYC).", "RPBE single point of a clean slab, with the search for lower states, in the DFT code (96 atoms): 27 s on one H100.", "RPBE states of a free atom in the DFT code (1 atoms): 10 s on 8 vCPUs (AMD EPYC).", "RPBE points that settle a minimum, and its search for lower states, in the DFT code, 3 runs (97 atoms): 36 to 50 s each on one H100.", "RPBE points that settle a saddle, and its search for lower states, in the DFT code (97 atoms): 55 s on one H100."]}